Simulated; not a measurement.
{"formula": "Zr5Ru4Au", "space_group": "P4/mmm", "property": "Mössbauer parameters", "of": {"nucleus": "99Ru"}, "method": {"name": "r²SCAN", "program": "dft", "known_error": "In our tests its isomer shifts missed 11 measured ones by 0.06 mm/s on average, of a range of 1.9."}, "notes": ["The parameters are for atoms at rest. Velocities are for the γ ray of 89.4 keV. The coupling is eQVzz, for the excited level's tabulated quadrupole moment Q of +231 mb (Stone, IAEA, INDC(NDS)-0833, 2021). A site's number counts its element's sites in the structure's order.", "The isomer shift is against Ru metal, from the density at the nucleus by a straight line that is fitted to the measured shifts of 11 sites. Four of those are complex ions, which we calculated in salts of our own choice. We haven't compared this nucleus's calculated couplings with measured ones.", "Spin–orbit coupling is left out, which can move the gradients at and beside Au. In our tests it moved some heavy elements' by next to nothing, and Bi's in Bi₂Se₃ by over half."], "values": {"sites": {"Ru1": {"isomer_shift_mm_per_s": -0.04, "quadrupole_coupling_mm_per_s": 0.04, "Vzz_1e21_V_per_m2": 0.52, "asymmetry": 0, "Vzz_axis": "along c"}, "Ru2": {"isomer_shift_mm_per_s": 0.0, "quadrupole_coupling_mm_per_s": 0.0, "Vzz_1e21_V_per_m2": 0.03, "asymmetry": 0, "Vzz_axis": "along c"}}, "mean_isomer_shift_mm_per_s": -0.02}, "structure": {"cell": {"a": 3.243, "c": 16.983}, "sites": [["Zr", "1a", 0, 0, 0], ["Zr", "2g", 0, 0, 0.1933], ["Zr", "2g", 0, 0, 0.3871], ["Ru", "2h", 0.5, 0.5, 0.0962], ["Ru", "2h", 0.5, 0.5, 0.2899], ["Au", "1d", 0.5, 0.5, 0.5]], "relaxed_in": "r²SCAN", "starting_structure": "a calculated one from the Alexandria database"}, "ground_state": {"method": "r²SCAN", "program": "dft", "energy_above_hull_meV_per_atom": 30, "magnetic_order": "none"}, "notes_on_the_results": {"notes": ["At Ru1, a coarser mesh of k-points changes the quadrupole coupling by 0.01 mm/s.", "By Löwdin's projections, Ru1's d orbitals hold 7.44 electrons, and dxy + dx²−y² − (dxz + dyz)/2 − dz² is −0.02, with z along the axis of Vzz; Ru2's d orbitals hold 7.42 electrons, and dxy + dx²−y² − (dxz + dyz)/2 − dz² is −0.05, with z along the axis of Vzz. These counts move charge from anions to cations, so they compare only between sites with like neighbours, and to about 0.03 electron. A positive imbalance makes Vzz more positive, but uneven p orbitals, which aren't counted, often outweigh it."]}, "run_times": {"this_property": ["r²SCAN single point with electric field gradients (10 atoms, 2,352 k-points): 15 s on 16 vCPUs (AMD EPYC).", "r²SCAN single point with electric field gradients (10 atoms, 1,024 k-points): 32 s on 4 vCPUs (AMD EPYC).", "r²SCAN single point (10 atoms, 484 k-points): 30 s on 4 vCPUs (AMD EPYC).", "Together these used 8.1 vCPU-minutes."]}}